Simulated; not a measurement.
{"formula": "TiFe3Ni12", "space_group": "P4/mmm", "property": "magnetocrystalline anisotropy and orbital moments", "method": {"name": "r²SCAN with spin–orbit coupling, in the projected form, by second variation, summed by tetrahedra", "program": "dft", "known_error": "On 20 ferromagnetic metals in our tests, given their measured structures and orders, it had the measured easy direction for 16 and the anisotropy constant within a factor of two for 10, but another order can reverse its sign. r²SCAN has no unique form for spins that can tilt. On 60 random magnets with small cells, in the DFT code but with smearing, older PAW data and coarser k-meshes, the spin–orbit part in its multicollinear form, which we trust less, differed from the projected form's by a median of 21%, and had the other sign for 6. In the projected form, second variation came within 10% of self-consistent runs for 56 of the 58 of those that had both."}, "notes": ["These values belong to the calculated collinear order, which may well not be the real one, and another order would have others.", "The anisotropy is for 0 K, and includes the dipolar energy. We haven't tested the orbital moments against measurements.", "An element's sites are numbered as they come in the structure.", "The remaining notes are on the crystal's structure and ground state.", "r²SCAN puts the magnetic metals Cr, Fe and Co too low in energy beside many of their compounds, so one that has been made can seem unstable, most of all where that element is among its competing phases.", "r²SCAN can give a metal moments that are too large, or that the real one lacks, and can choose the wrong order."], "caution": "The crystal's structure or ground state is in some doubt; see the notes after the results.", "values": {"anisotropy_constant_MJ_per_m3": -0.17, "anisotropy_energy_meV_per_magnetic_atom": -0.019, "easy_plane_at_right_angles_to": "c", "direction_is_clear_of_the_k_point_error": true, "field_that_turns_it_out_of_the_plane_T": 0.41, "spin_magnetisation_T": 1.08, "orbital_moments_μB": {"spins along c": {"Ti": -0.004, "Fe1": 0.052, "Fe2": 0.052, "Ni1": 0.006, "Ni2": 0.044, "Ni3": 0.043, "Ni4": 0.028, "Ni5": 0.045}, "spins along a": {"Ti": -0.006, "Fe1": 0.053, "Fe2": 0.051, "Ni1": 0.009, "Ni2": 0.042, "Ni3": 0.043, "Ni4": 0.027, "Ni5": 0.045}}}, "structure": {"cell": {"a": 3.528, "c": 14.142}, "sites": [["Ti", "1a", 0, 0, 0], ["Fe", "1b", 0, 0, 0.5], ["Fe", "2g", 0, 0, 0.2531], ["Ni", "1c", 0.5, 0.5, 0], ["Ni", "1d", 0.5, 0.5, 0.5], ["Ni", "2h", 0.5, 0.5, 0.2518], ["Ni", "4i", 0, 0.5, 0.1288], ["Ni", "4i", 0, 0.5, 0.3761]], "relaxed_in": "r²SCAN", "starting_structure": "a calculated one from the Alexandria database"}, "ground_state": {"method": "r²SCAN", "program": "dft", "energy_above_hull_meV_per_atom": 17, "magnetic_order": "ferromagnetic", "kind_of_order_is_decided_in_this_method": false}, "notes_on_the_results": {"notes": ["Spin–orbit coupling is added to the collinear state by second variation. In r²SCAN the spin moments within atomic spheres are Ti −0.12, Fe1 3.23, Fe2 3.25, Ni1 0.18, Ni2 0.78, Ni3 0.76, Ni4 0.50, Ni5 0.82 μB. The magnetic atoms are taken to be those of Fe1, Fe2, Ni2, Ni3 and Ni5.", "The spins lie in the plane at right angles to c. Along c they cost 0.0192 meV per magnetic atom more, so K = −0.175 MJ/m³, to within about 0.011 from the k-points and how they are summed.", "In meV per magnetic atom, the energy along a less that along c is made of −0.0062 from spin–orbit coupling in second variation with smearing, −0.0004 from removing the smearing and −0.0126 from the dipolar fields between the atoms (without a sample's shape). Half the change in each element's spin–orbit energy is Ti −0.0005, Fe +0.0052, Ni −0.0104. That splits what two elements cause together equally between them, and would add up to the first part if second order were exact.", "Orbital moments are means over a site's atoms, projected on orthogonalised (Löwdin) atomic orbitals, in second variation, and positive where parallel to the atom's spin.", "As a magnet it has no easy axis, and so no magnetic hardness.", "The dipolar part is summed over the spin density of the run without spin–orbit coupling. It leaves out each atom's field on itself, taking an atom to be all the points that lie nearest to it.", "In its projected form, r²SCAN sees the spin density only along the direction that is being tested, so a tilt of the spins away from that direction has no exchange field.", "The finest k-mesh has 2,904 points. The directions' energies are summed on it by tetrahedra, which have no smearing but converge more slowly with the k-mesh. The density, the spin and orbital moments and the elements' shares have a Gaussian smearing of 0.1 eV. The PAW data and the cutoff, of 561 eV, are the defaults of the DFT code.", "The remaining notes are on the crystal's structure and ground state.", "The magnetic order is undecided, since the lowest states are too close to rank with confidence."]}, "run_times": {"this_property": ["r²SCAN single point (16 atoms, 363 k-points, spin-polarised): 43 s on 8 vCPUs (Intel Xeon).", "NumPy and SciPy, dipolar sum over the spin density: 7 s on 8 vCPUs (Intel Xeon).", "r²SCAN single point with force-theorem magnetic anisotropy, continued from the converged state (16 atoms, 363 k-points, 2,904-point k-mesh for the non-self-consistent bands, spin-polarised): 9.6 min on 8 vCPUs (Intel Xeon).", "Together these used 83 vCPU-minutes."]}}